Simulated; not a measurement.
{"material": "TiH₂ on 6H-SiC(000-1)", "family": "contacts to silicon carbide", "design": {"semiconductor": "6H-SiC", "face": "(000-1)", "contact": "TiH2"}, "name": "TiH₂ on 6H-SiC(000-1)", "semiconductor": "6H-SiC", "semiconductor_face": "(000-1)", "contact": "TiH2", "contact_structure": "relaxed from COD 2310984", "contact_space_group": "I4/mmm", "spin": "none, so any magnetic order is left out", "terminating_element": null, "segregated_element": null, "method": "Periodic cells of alternating semiconductor and contact, each with two interfaces and its own orientation of the contact, which takes the strain. The learned potential PET-MAD chose each cell's endings and arrangement. Our DFT code then relaxed all but the semiconductor's middle in r²SCAN (PAW, 480 eV). A barrier joins r²SCAN's Fermi level to the bulk's HSE06 band edges through the electrostatic potential in that middle, with spin–orbit coupling in the valence edge. It is the named face's, and the interface energy is the mean of that face's and the opposite one's. The interface energy is against the bulk semiconductor and the strained contact, whose strain energy is the learned potential's, at the chemical potentials given, which are in the middle of any range that is left free, and against the pure element for any added atoms. That with no reservoir has each cell at the potentials that favour it least, of those that the two crystals allow. A relaxation has settled once its forces are under 0.12 eV/Å and the next step promises under 0.03 eV, or once they are under 0.35 eV/Å and two steps have gained under 0.03 eV.", "check_against_measurements": {"summary": "This method failed its comparison with measurements on such contacts. Against 8 published barriers of cleanly laid or reacted contacts on bare 6H-SiC, it was 0.39 eV off (root mean square), and 0.18 eV too high on average. Seven more, on oxygen-covered 3C-SiC, were 0.71 eV too low. Over all 15, the difference between two contacts was 0.51 eV off, which is worse than the 0.41 eV of predicting none, and had the right sign in only 12 of 23 pairs that differ by 0.2 eV or more. Most compounds, and interface energies, are unchecked. The calculated gaps are 0.11 to 0.14 eV under the measured ones in Hara's thesis (Kyoto University). So these values are this method's, and aren't known to be a real contact's.", "properties": {}}, "notes": ["with one cell, the barrier is that of the arrangement found, and another search could give a different one", "on this polar face the barrier is rough, as the potential's slope in the semiconductor's middle is followed in a straight line to the face", "every interface is clean and at 0 K; the search lets the outer 3 to 4 Å of each crystal mix, which for a reactive metal can take up most or all of the contact, as that may be only 11 Å thick", "the search is short and can miss the lowest arrangement, and the barriers have no image lowering or band bending", "the k-mesh is shifted to leave out the zone's centre, so states at a band's very edge aren't sampled; a negative barrier means that the Fermi level lies in the band, and its size is rough", "VASP supplied the band edges' small steps from the k-mesh to the true extrema, and the spin–orbit shift", "the search could add or remove outer atoms, so the element that meets the contact needn't be the one that usually ends this face"], "caution": "Some of these results are doubtful; see the notes after them.", "electron_barrier_eV": -0.09, "hole_barrier_eV": 3.0, "hse06_band_gap_eV": 2.91, "interface_energy_J_per_m2": 0.67, "interface_energy_with_no_reservoir_J_per_m2": 1.47, "values_are": "means over the cells", "cells_without_a_result": 0, "barrier_standard_error_eV": 0.27, "barrier_standard_error_is": "from the 0.27 eV by which such a contact's cells usually scatter", "chemical_potentials_against_the_elements_eV": {"Si": -0.36, "C": -0.36, "Ti": -0.82, "H": -0.41}, "cells": [{"contact_face": "(101)", "contact_strains_percent": [1.4, -3.7], "area_angstrom2": 24.6, "formula": "C27H30Si27Ti18", "electron_barrier_eV": -0.09, "hole_barrier_eV": 3.0, "interface_energy_J_per_m2": 0.67, "rough_electron_barrier_at_the_opposite_face_eV": 0.52, "k_mesh": [6, 6, 1], "largest_force_eV_per_angstrom": 0.119, "relaxation_settled": true, "thickest_mixed_layer_angstrom": 0.0, "contact_atoms": 48, "contact_atoms_over_3.6_angstrom_from_the_semiconductors": 36, "structure_from_the_learned_potential": {"lattice_angstrom": [[4.615, 2.664, 0.0], [-4.615, 2.664, 0.0], [3.064, 0.051, 37.187]], "species": ["H", "H", "H", "Ti", "Ti", "Ti", "H", "H", "H", "H", "H", "H", "Ti", "Ti", "Ti", "Si", "Si", "Si", "C", "C", "C", "Si", "Si", "Si", "C", "C", "C", "Si", "Si", "Si", "C", "C", "C", "Si", "Si", "Si", "C", "C", "C", "Si", "Si", "Si", "C", "C", "C", "Si", "Si", "Si", "C", "C", "C", "Si", "Si", "Si", "C", "C", "C", "Si", "Si", "Si", "C", "C", "C", "Si", "Si", "Si", "C", "C", "C", "Ti", "Ti", "Ti", "H", "H", "H", "H", "H", "H", "Ti", "Ti", "Ti", "H", "H", "H", "H", "H", "H", "Ti", "Ti", "Ti", "H", "H", "H", "H", "H", "H", "Ti", "Ti", "Ti", "H", "H", "H"], "cartesian_positions_angstrom": [[1.543, 4.431, -15.538], [0.005, 1.766, -15.538], [-1.534, 4.431, -15.538], [-1.534, 2.658, -14.861], [1.543, 2.658, -14.861], [0.005, 5.322, -14.861], [-3.071, 3.545, -14.203], [0.006, 3.545, -14.203], [3.082, 3.545, -14.203], [1.546, 2.662, -12.948], [-1.53, 2.662, -12.948], [-4.607, 2.662, -12.948], [-1.53, 0.888, -12.293], [-3.068, 3.552, -12.293], [0.009, 3.552, -12.293], [1.537, 4.442, -10.348], [-0.001, 1.778, -10.348], [-1.539, 4.442, -10.348], [1.536, 0.89, -9.762], [3.075, 3.555, -9.762], [-0.002, 3.554, -9.762], [3.077, 3.555, -7.86], [-3.077, 3.555, -7.86], [0.0, 3.555, -7.86], [-1.538, 2.667, -7.258], [0.0, 5.331, -7.258], [1.539, 2.666, -7.258], [-1.537, 2.666, -5.346], [0.001, 0.002, -5.346], [1.54, 2.666, -5.346], [1.539, 0.889, -4.728], [-1.538, 0.889, -4.728], [0.001, 3.554, -4.728], [1.538, 0.888, -2.831], [-1.538, 0.888, -2.831], [0.0, 3.553, -2.831], [0.0, 1.776, -2.204], [1.538, 4.441, -2.204], [-1.538, 4.441, -2.204], [0.0, 1.776, -0.317], [1.538, 4.441, -0.317], [-1.538, 4.441, -0.317], [-1.538, 2.664, 0.307], [0.0, 0.0, 0.307], [1.538, 2.664, 0.307], [-1.538, 2.664, 2.2], [0.0, 0.0, 2.2], [1.538, 2.664, 2.2], [0.0, 1.776, 2.831], [1.538, 4.441, 2.831], [-1.538, 4.441, 2.831], [-0.0, 1.774, 4.71], [1.538, 4.439, 4.71], [-1.539, 4.438, 4.71], [1.538, 0.886, 5.349], [-1.539, 0.886, 5.349], [-0.0, 3.55, 5.349], [-1.54, 0.885, 7.217], [-3.078, 3.55, 7.217], [-0.001, 3.55, 7.217], [1.537, 2.662, 7.856], [-4.616, 2.661, 7.856], [-1.54, 2.661, 7.856], [1.54, 2.661, 9.726], [-1.537, 2.661, 9.726], [-4.614, 2.661, 9.726], [-3.075, 3.549, 10.418], [-1.537, 0.885, 10.418], [0.001, 3.549, 10.418], [-0.0, 1.775, 11.963], [-3.077, 1.775, 11.963], [3.076, 1.775, 11.963], [-0.002, -0.002, 12.63], [1.536, 2.663, 12.63], [-1.541, 2.663, 12.63], [3.068, 1.79, 13.87], [-0.009, 1.79, 13.87], [-3.085, 1.79, 13.87], [-1.549, 2.682, 14.534], [-0.011, 0.017, 14.534], [1.528, 2.682, 14.534], [-1.548, 0.904, 15.222], [1.528, 0.904, 15.222], [-0.01, 3.569, 15.222], [-0.012, 0.023, 16.467], [1.526, 2.687, 16.467], [-1.551, 2.687, 16.467], [1.525, 0.914, 17.135], [-1.551, 0.914, 17.135], [-0.013, 3.578, 17.135], [-3.089, 1.801, 17.809], [3.065, 1.801, 17.809], [-0.012, 1.801, 17.809], [1.527, 0.919, 19.066], [-1.549, 0.919, 19.066], [-0.011, 3.584, 19.066], [3.066, 1.81, 19.736], [-0.011, 1.81, 19.736], [-3.088, 1.81, 19.736], [-1.548, 2.698, 20.407], [-0.01, 0.033, 20.407], [1.528, 2.698, 20.407]]}, "structure_relaxed_in_r2scan": {"lattice_angstrom": [[4.615, 2.664, 0.0], [-4.615, 2.664, 0.0], [3.061, 0.025, 37.291]], "species": ["H", "H", "H", "Ti", "Ti", "Ti", "H", "H", "H", "H", "H", "H", "Ti", "Ti", "Ti", "Si", "Si", "Si", "C", "C", "C", "Si", "Si", "Si", "C", "C", "C", "Si", "Si", "Si", "C", "C", "C", "Si", "Si", "Si", "C", "C", "C", "Si", "Si", "Si", "C", "C", "C", "Si", "Si", "Si", "C", "C", "C", "Si", "Si", "Si", "C", "C", "C", "Si", "Si", "Si", "C", "C", "C", "Si", "Si", "Si", "C", "C", "C", "Ti", "Ti", "Ti", "H", "H", "H", "H", "H", "H", "Ti", "Ti", "Ti", "H", "H", "H", "H", "H", "H", "Ti", "Ti", "Ti", "H", "H", "H", "H", "H", "H", "Ti", "Ti", "Ti", "H", "H", "H"], "cartesian_positions_angstrom": [[1.541, 4.436, -15.566], [0.003, 1.772, -15.566], [-1.535, 4.436, -15.566], [-1.535, 2.659, -14.886], [1.542, 2.659, -14.886], [0.003, 5.324, -14.886], [-3.073, 3.548, -14.216], [0.003, 3.548, -14.216], [3.08, 3.548, -14.216], [1.544, 2.66, -12.979], [-1.533, 2.66, -12.979], [-4.61, 2.66, -12.979], [-1.532, 0.885, -12.276], [-3.071, 3.55, -12.276], [0.006, 3.55, -12.276], [1.538, 4.441, -10.369], [-0.0, 1.776, -10.369], [-1.538, 4.441, -10.369], [1.537, 0.888, -9.744], [3.076, 3.553, -9.744], [-0.001, 3.553, -9.744], [3.076, 3.552, -7.866], [-3.077, 3.552, -7.866], [-0.0, 3.552, -7.867], [-1.539, 2.664, -7.244], [-0.001, 5.328, -7.243], [1.538, 2.664, -7.243], [-1.538, 2.664, -5.35], [-0.0, -0.0, -5.349], [1.539, 2.664, -5.349], [1.538, 0.888, -4.717], [-1.538, 0.888, -4.717], [0.001, 3.552, -4.717], [1.538, 0.888, -2.831], [-1.538, 0.888, -2.831], [0.0, 3.553, -2.831], [0.0, 1.776, -2.204], [1.538, 4.441, -2.204], [-1.538, 4.441, -2.204], [0.0, 1.776, -0.317], [1.538, 4.441, -0.317], [-1.538, 4.441, -0.317], [-1.538, 2.664, 0.307], [0.0, 0.0, 0.307], [1.538, 2.664, 0.307], [-1.538, 2.664, 2.2], [0.0, 0.0, 2.2], [1.538, 2.664, 2.2], [0.0, 1.776, 2.831], [1.538, 4.441, 2.831], [-1.538, 4.441, 2.831], [-0.001, 1.776, 4.715], [1.538, 4.441, 4.715], [-1.539, 4.441, 4.715], [1.538, 0.888, 5.347], [-1.539, 0.888, 5.347], [-0.0, 3.552, 5.347], [-1.54, 0.888, 7.229], [-3.078, 3.552, 7.229], [-0.002, 3.552, 7.229], [1.536, 2.664, 7.856], [-4.616, 2.664, 7.856], [-1.54, 2.664, 7.856], [1.536, 2.665, 9.739], [-1.541, 2.665, 9.739], [-4.617, 2.665, 9.739], [-3.079, 3.552, 10.388], [-1.541, 0.888, 10.388], [-0.002, 3.552, 10.388], [-0.003, 1.779, 11.897], [-3.079, 1.779, 11.897], [3.074, 1.779, 11.897], [-0.004, 0.004, 12.612], [1.535, 2.669, 12.612], [-1.542, 2.669, 12.612], [3.07, 1.79, 13.834], [-0.006, 1.79, 13.834], [-3.083, 1.79, 13.834], [-1.545, 2.681, 14.538], [-0.007, 0.016, 14.538], [1.531, 2.681, 14.538], [-1.546, 0.906, 15.227], [1.531, 0.906, 15.227], [-0.008, 3.571, 15.227], [-0.01, 0.024, 16.483], [1.528, 2.689, 16.483], [-1.548, 2.689, 16.483], [1.528, 0.914, 17.167], [-1.549, 0.914, 17.167], [-0.011, 3.579, 17.167], [-3.088, 1.803, 17.85], [3.066, 1.803, 17.85], [-0.011, 1.803, 17.85], [1.526, 0.914, 19.107], [-1.55, 0.914, 19.107], [-0.012, 3.578, 19.107], [3.064, 1.802, 19.788], [-0.012, 1.802, 19.788], [-3.089, 1.802, 19.788], [-1.55, 2.69, 20.462], [-0.012, 0.025, 20.462], [1.526, 2.69, 20.462]]}}], "notes_on_the_results": {"notes": ["at electron barriers under 0.04 eV the Fermi level is inside r²SCAN's own conduction band, whose electrons may hold the barrier up", "the search could add or remove atoms at the chemical potentials given, as if from a reservoir, and the interface energy includes what that gained; had the two crystals been their only source, with pure elements left over, the same cells would give 1.47 J/m², or less if those elements reacted in turn", "the learned potential has this contact's own cell up to 6% from r²SCAN's, so its choice of cells, and the strain energy that the interface energy rests on, are less sure"]}, "run_times": ["structure search with the learned potential PET-MAD, 2 runs (102 to 231 atoms): 423 to 1,054 s each on 16 vCPUs (AMD EPYC, Intel Xeon).", "r²SCAN relaxation in our DFT code (102 atoms): 150 s on 16 vCPUs (AMD EPYC).", "r²SCAN single point in our DFT code (102 atoms): 208 s on 16 vCPUs (AMD EPYC)."]}